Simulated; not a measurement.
{"formula": "LiBr·H2O", "space_group": "Cmcm", "property": "electric field gradients and quadrupole couplings", "method": {"name": "r²SCAN", "program": "dft", "known_error": "In our tests on 74 crystals, 83 quadrupole couplings of various elements lay typically 10% from the measured ones, and within 25% four times in five, though small ones can be far off."}, "notes": ["The gradients are for atoms at rest. Vzz is the tensor's principal value of largest size. A coupling is the size of eQVzz/h, for the isotope's tabulated quadrupole moment Q (Stone, IAEA, INDC(NDS)-0833, 2021). A site's number counts its element's sites in the structure's order.", "Our tests had no ²H. Where water or a CH₃, NH₃ or NH₄ group turns, a measured coupling is an average, and can be far smaller.", "The remaining notes are on the crystal's structure and ground state.", "The gap in r²SCAN is typically 20 to 30% too narrow, by our tests."], "values": {"sites": {"Li1": {"Vzz_1e21_V_per_m2": -0.21, "asymmetry": 0.0, "isotope": "7Li", "quadrupole_coupling_size_MHz": 0.2, "highest_NQR_line_MHz": 0.1}, "Li2": {"Vzz_1e21_V_per_m2": -0.22, "asymmetry": 0.07, "isotope": "7Li", "quadrupole_coupling_size_MHz": 0.217, "highest_NQR_line_MHz": 0.109}, "O": {"Vzz_1e21_V_per_m2": -14.0, "asymmetry": 0.76, "isotope": "17O", "quadrupole_coupling_size_MHz": 8.64, "highest_NQR_line_MHz": 2.38}, "H": {"Vzz_1e21_V_per_m2": 3.69, "asymmetry": 0.12, "isotope": "2H", "quadrupole_coupling_size_MHz": 0.255, "highest_NQR_line_MHz": 0.199}, "Br": {"Vzz_1e21_V_per_m2": 2.75, "asymmetry": 0.45, "Vzz_axis": "at 61° to the line to its nearest atom, an H", "isotope": "79Br", "quadrupole_coupling_size_MHz": 20.5, "highest_NQR_line_MHz": 10.6}}}, "structure": {"cell": {"a": 8.062, "b": 7.97, "c": 7.898}, "sites": [["Li", "4a", 0, 0, 0], ["Li", "4c", 0, 0.3068, 0.25], ["O", "8f", 0, 0.2573, -0.0013], ["H", "16h", 0.0946, 0.3056, 0.5614], ["Br", "8g", 0.2432, 0.0258, 0.25]], "relaxed_in": "r²SCAN", "starting_structure": "a measured one from the Crystallography Open Database"}, "ground_state": {"method": "r²SCAN", "program": "dft", "energy_above_hull_meV_per_atom": 0, "magnetic_order": "none"}, "notes_on_the_results": {"notes": ["By Löwdin's projections, Br's p orbital along the axis of Vzz holds 1.89 electrons, and the two across it 1.90 each on average. These counts move charge from anions to cations, so they compare only between sites with like neighbours, and to about 0.03 electron. In our tests an imbalance of under 0.2 electron followed the gradient poorly."]}, "run_times": {"this_property": ["r²SCAN single point with electric field gradients (20 atoms, 150 k-points): 9 s on 4 vCPUs (AMD EPYC).", "r²SCAN single point (20 atoms, 150 k-points): 12 s on 4 vCPUs (AMD EPYC).", "Together these used 84 vCPU-seconds."]}}